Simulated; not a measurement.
{"formula": "Ca3MgPa2N6", "space_group": "C2/m", "property": "band gap", "method": {"name": "HSE06, without phonons or spin–orbit coupling, but for the values that name the coupling", "program": "dft", "known_error": "In our three tests on gaps that end in an empty f level, HSE06 without spin–orbit coupling lay 0 to 1.1 eV above the measured optical gap."}, "notes": ["HSE06's band edges were sought on its k-mesh, at points where the ground state's bands lie at or near their edges, and where its own levels pointed to a narrower gap. So a place that symmetry doesn't fix is usually taken from those bands, and is only rough.", "The change that spin–orbit coupling makes to the gap is from HSE06 made self-consistent with it.", "Coordinates of k are in the reciprocal axes of the conventional cell.", "The remaining notes are on the crystal's structure and ground state.", "Few compounds of Pa have been made, so a missing competing phase is likelier than usual."], "values": {"band_gap_eV": 2.3, "gap_type": "indirect", "valence_top_at": "zone-boundary point k = (1, 0, −0.5)", "conduction_bottom_at": "zone-boundary point k = (1, 0, 0)", "least_direct_gap_eV": 2.4, "least_direct_gap_at": "near k = (0.67, 0, −0.02)", "band_gap_with_spin_orbit_eV": 2.18, "least_direct_gap_with_spin_orbit_eV": 2.3}, "structure": {"cell": {"a": 14.812, "b": 3.538, "c": 6.947, "beta": 104.7}, "sites": [["Ca", "2a", 0, 0, 0], ["Ca", "4i", 0.34, 0, 0.6661], ["Mg", "2c", 0, 0, 0.5], ["Pa", "4i", 0.3401, 0, 0.1839], ["N", "4i", 0.1627, 0, 0.6013], ["N", "4i", 0.1762, 0, 0.0586], ["N", "4i", 0.49, 0, 0.2511]], "relaxed_in": "r²SCAN", "starting_structure": "a calculated one from the Alexandria database"}, "ground_state": {"method": "r²SCAN", "program": "dft", "energy_above_hull_meV_per_atom": 46, "band_gap_eV": 1.54, "band_gap_with_spin_orbit_eV": 1.44, "magnetic_order": "none"}, "run_times": {"this_property": ["HSE06 single point with band energies, 2 runs (12 atoms): 47 s (30 k-points, bands at 2 k-points) and 2.5 min (80 k-points, bands at 6 k-points) on 16 vCPUs (Intel Xeon).", "HSE06+SOC single point with band energies (12 atoms, 30 k-points, bands at 2 k-points): 4.6 min on 16 vCPUs (Intel Xeon).", "Together these used 2.1 vCPU-hours."]}}